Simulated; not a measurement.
{"series": "On chlorides, heavier halides and chlorinated surfaces, a metal atom takes 2 OiPr in exchange for the surface's halide", "what_changes": "the surface", "about": "These values are gathered from the members' own records, and the series may have further members that aren't given here. A pair of members is compared in the methods that have both. The methods disagree on it if two put it in opposite orders, each by more than any stated margin, and it's otherwise too close to tell if one is within that margin. Signs are counted likewise. A percentage is null where the mean size is within the margin. Agreement between methods doesn't show that they're right.", "quantities": [{"quantity": "the energy to take up the last ligand from its acid, in eV", "methods_and_checks": ["A model of a step in thermal atomic layer etching. Materials and reagents are varied systematically, so this pair needn't be a known or workable etch. Each value is the energy of its equation's right side less the left, so a large positive one is a very unfavourable step. What isn't in square brackets is a gas. Each gas is the one written molecule, though some would condense or form dimers, as those of Al and Ga do strongly. Plane-wave PAW DFT, with no zero-point terms. Learned potentials proposed the structures, r²SCAN+rVV10 converged them, and any other method is a single point on those. RPBE has no dispersion term, so can put a state that dispersion binds, as it does a large adsorbed molecule, far too high. This sort missed our check against the temperatures at which chlorosilanes and TiCl₄ begin to etch fluoride powders, which tests only an order. Over 17 cases, the energy of an atom's whole removal from one flat face in r²SCAN+rVV10 put 28 of 38 like pairs (74%) in the measured order, where the mark was 75% and chance gives 50%. Those cases rest on seven slabs, and no other ligand or sort of surface was tested. With two or more ligands on the atom, one search alone can miss a far lower form. "], "members": [{"member": "CuCl₂(001)", "note": "[Cu with 1 OiPr] + iPrOH → [Cu with 2 OiPr] + HCl. OiPr is isopropoxide. By a learned potential, the surface with 2 OiPr on its Cu atom and 2 Cl fewer is metastable by about 1.5 eV. HSE06-D3(BJ), RPBE and rev-vdW-DF2 are less sure here.", "r²SCAN+rVV10": 1.01, "HSE06-D3(BJ)": 1.06, "rev-vdW-DF2": 0.88, "RPBE": 1.47}, {"member": "GaN(0001), with three Cl for every four top Ga atoms", "note": "[Ga with 1 OiPr] + iPrOH → [Ga with 2 OiPr] + HCl. With 1 OiPr, 3 of the surface's own Cl have gone to new sites, and that state's energy includes this, on which the methods can differ much. With 2 OiPr, 4 of the surface's own Cl have gone to new sites, and that state's energy includes this, on which the methods can differ much. OiPr is isopropoxide. By a learned potential, the surface with 2 OiPr on its Ga atom and 2 Cl fewer is metastable by about 0.3 eV. Its own record lists a doubt.", "r²SCAN+rVV10": 0.78, "HSE06-D3(BJ)": 0.9, "rev-vdW-DF2": 0.83, "RPBE": 1.69, "ωB97M-V": 0.7}, {"member": "LaCl₃(10-10)", "note": "[La with 1 OiPr] + iPrOH → [La with 2 OiPr] + HCl. OiPr is isopropoxide.", "r²SCAN+rVV10": 0.45, "HSE06-D3(BJ)": 0.52, "rev-vdW-DF2": 0.44, "RPBE": 1.32}, {"member": "MgCl₂(10-14)", "note": "[Mg with 1 OiPr] + iPrOH → [Mg with 2 OiPr] + HCl. OiPr is isopropoxide.", "r²SCAN+rVV10": 0.35, "HSE06-D3(BJ)": 0.38, "rev-vdW-DF2": 0.32, "RPBE": 0.81, "ωB97M-V": 0.3}, {"member": "MnCl₂(10-14)", "note": "[Mn with 1 OiPr] + iPrOH → [Mn with 2 OiPr] + HCl. OiPr is isopropoxide.", "r²SCAN+rVV10": 0.51, "HSE06-D3(BJ)": 0.57, "rev-vdW-DF2": 0.47, "RPBE": 0.98, "ωB97M-V": 0.5}, {"member": "NiCl₂(10-14)", "note": "[Ni with 1 OiPr] + iPrOH → [Ni with 2 OiPr] + HCl. OiPr is isopropoxide. HSE06-D3(BJ) is less sure here.", "r²SCAN+rVV10": 0.72, "HSE06-D3(BJ)": 0.8, "rev-vdW-DF2": 0.7, "RPBE": 1.19, "ωB97M-V": 0.63}, {"member": "chlorinated monoclinic HfO₂(-111), with 9.2 Cl per nm²", "note": "[Hf with 1 OiPr] + iPrOH → [Hf with 2 OiPr] + HCl. It starts from a rebuilt surface, 0.76 eV below the prepared one in r²SCAN+rVV10, in which the Hf atom has already come out onto the surface, 3.2 Å from its site, and has 5 Cl and 1 O as neighbours. Some O and Cl have also changed sites. OiPr is isopropoxide. Its own record lists a doubt.", "r²SCAN+rVV10": -0.11, "HSE06-D3(BJ)": -0.05, "rev-vdW-DF2": -0.07, "RPBE": 0.65, "ωB97M-V": -0.21}]}, {"quantity": "the energy for the atom to leave with its ligands, in eV", "methods_and_checks": ["A model of a step in thermal atomic layer etching. Materials and reagents are varied systematically, so this pair needn't be a known or workable etch. Each value is the energy of its equation's right side less the left, so a large positive one is a very unfavourable step. What isn't in square brackets is a gas. Each gas is the one written molecule, though some would condense or form dimers, as those of Al and Ga do strongly. Plane-wave PAW DFT, with no zero-point terms. Learned potentials proposed the structures, r²SCAN+rVV10 converged them, and any other method is a single point on those. RPBE has no dispersion term, so can put a state that dispersion binds, as it does a large adsorbed molecule, far too high. This sort missed our check against the temperatures at which chlorosilanes and TiCl₄ begin to etch fluoride powders, which tests only an order. Over 17 cases, the energy of an atom's whole removal from one flat face in r²SCAN+rVV10 put 28 of 38 like pairs (74%) in the measured order, where the mark was 75% and chance gives 50%. Those cases rest on seven slabs, and no other ligand or sort of surface was tested. With two or more ligands on the atom, one search alone can miss a far lower form. "], "members": [{"member": "CuCl₂(001)", "note": "[Cu with 2 OiPr] → [vacancy] + Cu(OiPr)₂. By a learned potential, the surface with 2 OiPr on its Cu atom and 2 Cl fewer is metastable by about 1.5 eV. HSE06-D3(BJ), RPBE and rev-vdW-DF2 are less sure here.", "r²SCAN+rVV10": 3.18, "HSE06-D3(BJ)": 3.45, "rev-vdW-DF2": 2.47, "RPBE": 0.04}, {"member": "LaCl₃(10-10)", "note": "[La with 2 OiPr] → [vacancy] + LaCl(OiPr)₂.", "r²SCAN+rVV10": 5.14, "HSE06-D3(BJ)": 5.18, "rev-vdW-DF2": 4.57, "RPBE": 1.15, "ωB97M-V": 5.76}, {"member": "MgCl₂(10-14)", "note": "[Mg with 2 OiPr] → [vacancy] + Mg(OiPr)₂.", "r²SCAN+rVV10": 4.44, "HSE06-D3(BJ)": 4.5, "rev-vdW-DF2": 4.03, "RPBE": 1.98, "ωB97M-V": 4.55}, {"member": "MnCl₂(10-14)", "note": "[Mn with 2 OiPr] → [vacancy] + Mn(OiPr)₂.", "r²SCAN+rVV10": 3.52, "HSE06-D3(BJ)": 3.69, "rev-vdW-DF2": 2.83, "RPBE": 0.64, "ωB97M-V": 4.0}, {"member": "NiCl₂(10-14)", "note": "[Ni with 2 OiPr] → [vacancy] + Ni(OiPr)₂. HSE06-D3(BJ) is less sure here.", "r²SCAN+rVV10": 3.55, "HSE06-D3(BJ)": 3.35, "rev-vdW-DF2": 2.51, "RPBE": 0.11, "ωB97M-V": 3.92}, {"member": "chlorinated monoclinic HfO₂(-111), with 9.2 Cl per nm²", "note": "[Hf with 2 OiPr] → [vacancy] + HfCl₂(OiPr)₂. It starts from a rebuilt surface, 0.76 eV below the prepared one in r²SCAN+rVV10, in which the Hf atom has already come out onto the surface, 3.2 Å from its site, and has 5 Cl and 1 O as neighbours. Some O and Cl have also changed sites. Around the vacancy, 1 of the surface's own O has changed site. That state's energy includes this, on which the methods can differ much. Its own record lists a doubt.", "r²SCAN+rVV10": 2.93, "HSE06-D3(BJ)": 3.09, "rev-vdW-DF2": 2.38, "ωB97M-V": 3.25}]}, {"quantity": "the energy of the whole removal from this site, in eV", "methods_and_checks": ["A model of a step in thermal atomic layer etching. Materials and reagents are varied systematically, so this pair needn't be a known or workable etch. Each value is the energy of its equation's right side less the left, so a large positive one is a very unfavourable step. What isn't in square brackets is a gas. Each gas is the one written molecule, though some would condense or form dimers, as those of Al and Ga do strongly. Plane-wave PAW DFT, with no zero-point terms. Learned potentials proposed the structures, r²SCAN+rVV10 converged them, and any other method is a single point on those. RPBE has no dispersion term, so can put a state that dispersion binds, as it does a large adsorbed molecule, far too high. This sort missed our check against the temperatures at which chlorosilanes and TiCl₄ begin to etch fluoride powders, which tests only an order. Over 17 cases, the energy of an atom's whole removal from one flat face in r²SCAN+rVV10 put 28 of 38 like pairs (74%) in the measured order, where the mark was 75% and chance gives 50%. Those cases rest on seven slabs, and no other ligand or sort of surface was tested. With two or more ligands on the atom, one search alone can miss a far lower form. "], "members": [{"member": "CuCl₂(001)", "note": "[surface] + 2 iPrOH → [vacancy] + Cu(OiPr)₂ + 2 HCl. HSE06-D3(BJ), RPBE and rev-vdW-DF2 are less sure here.", "r²SCAN+rVV10": 4.81, "HSE06-D3(BJ)": 5.2, "rev-vdW-DF2": 3.94, "RPBE": 2.64}, {"member": "LaCl₃(10-10)", "note": "[surface] + 2 iPrOH → [vacancy] + LaCl(OiPr)₂ + 2 HCl.", "r²SCAN+rVV10": 5.95, "HSE06-D3(BJ)": 6.13, "rev-vdW-DF2": 5.33, "RPBE": 3.25, "ωB97M-V": 6.44}, {"member": "MgCl₂(10-14)", "note": "[surface] + 2 iPrOH → [vacancy] + Mg(OiPr)₂ + 2 HCl.", "r²SCAN+rVV10": 5.13, "HSE06-D3(BJ)": 5.27, "rev-vdW-DF2": 4.67, "RPBE": 3.77, "ωB97M-V": 5.13}, {"member": "MnCl₂(10-14)", "note": "[surface] + 2 iPrOH → [vacancy] + Mn(OiPr)₂ + 2 HCl.", "r²SCAN+rVV10": 4.51, "HSE06-D3(BJ)": 4.85, "rev-vdW-DF2": 3.78, "RPBE": 2.78, "ωB97M-V": 4.94}, {"member": "NiCl₂(10-14)", "note": "[surface] + 2 iPrOH → [vacancy] + Ni(OiPr)₂ + 2 HCl.", "r²SCAN+rVV10": 4.75, "HSE06-D3(BJ)": 4.79, "rev-vdW-DF2": 3.8, "RPBE": 2.66, "ωB97M-V": 4.98}, {"member": "chlorinated monoclinic HfO₂(-111), with 9.2 Cl per nm²", "note": "[surface] + 2 iPrOH → [vacancy] + HfCl₂(OiPr)₂ + 2 HCl. It starts from a rebuilt surface, 0.76 eV below the prepared one in r²SCAN+rVV10, in which the Hf atom has already come out onto the surface, 3.2 Å from its site, and has 5 Cl and 1 O as neighbours. Some O and Cl have also changed sites. Around the vacancy, 1 of the surface's own O has changed site. That state's energy includes this, on which the methods can differ much. Its own record lists a doubt.", "r²SCAN+rVV10": 2.45, "HSE06-D3(BJ)": 2.72, "rev-vdW-DF2": 1.95, "ωB97M-V": 2.62}]}, {"quantity": "the energy of the whole removal from the bulk crystal, in eV", "methods_and_checks": ["A model of a step in thermal atomic layer etching. Materials and reagents are varied systematically, so this pair needn't be a known or workable etch. Each value is the energy of its equation's right side less the left, so a large positive one is a very unfavourable step. What isn't in square brackets is a gas. Each gas is the one written molecule, though some would condense or form dimers, as those of Al and Ga do strongly. Plane-wave PAW DFT, with no zero-point terms. Learned potentials proposed the structures, r²SCAN+rVV10 converged them, and any other method is a single point on those. RPBE has no dispersion term, so can put a state that dispersion binds, as it does a large adsorbed molecule, far too high. This sort missed our check against the temperatures at which chlorosilanes and TiCl₄ begin to etch fluoride powders, which tests only an order. Over 17 cases, the energy of an atom's whole removal from one flat face in r²SCAN+rVV10 put 28 of 38 like pairs (74%) in the measured order, where the mark was 75% and chance gives 50%. Those cases rest on seven slabs, and no other ligand or sort of surface was tested. With two or more ligands on the atom, one search alone can miss a far lower form. "], "members": [{"member": "CuCl₂(001)", "note": "[Cu's share of the crystal] + 2 iPrOH → Cu(OiPr)₂ + 2 HCl. It doesn't depend on the face.", "r²SCAN+rVV10": 3.26, "HSE06-D3(BJ)": 3.6, "rev-vdW-DF2": 2.71, "RPBE": 1.91}, {"member": "LaCl₃(10-10)", "note": "[La's share of the crystal] + 2 iPrOH → LaCl(OiPr)₂ + 2 HCl. It doesn't depend on the face.", "r²SCAN+rVV10": 4.51, "HSE06-D3(BJ)": 4.69, "rev-vdW-DF2": 4.01, "RPBE": 2.54, "ωB97M-V": 4.79}, {"member": "MgCl₂(10-14)", "note": "[Mg's share of the crystal] + 2 iPrOH → Mg(OiPr)₂ + 2 HCl. It doesn't depend on the face.", "r²SCAN+rVV10": 4.45, "HSE06-D3(BJ)": 4.57, "rev-vdW-DF2": 4.02, "RPBE": 3.31, "ωB97M-V": 4.44}, {"member": "MnCl₂(10-14)", "note": "[Mn's share of the crystal] + 2 iPrOH → Mn(OiPr)₂ + 2 HCl. It doesn't depend on the face.", "r²SCAN+rVV10": 3.99, "HSE06-D3(BJ)": 4.25, "rev-vdW-DF2": 3.37, "RPBE": 2.57, "ωB97M-V": 4.32}, {"member": "NiCl₂(10-14)", "note": "[Ni's share of the crystal] + 2 iPrOH → Ni(OiPr)₂ + 2 HCl. It doesn't depend on the face.", "r²SCAN+rVV10": 3.94, "HSE06-D3(BJ)": 4.05, "rev-vdW-DF2": 3.08, "RPBE": 2.16, "ωB97M-V": 4.13}], "agreement": {"margin": 0.03, "all methods but RPBE": {"on_each_member's_sign": {"agree": 5, "disagree": 0}, "on_each_pair's_order": {"agree": 9, "disagree": 0, "too_close_to_tell": 1}}, "all methods": {"on_each_member's_sign": {"agree": 5, "disagree": 0}, "on_each_pair's_order": {"agree": 8, "disagree": 1, "too_close_to_tell": 1}}, "HSE06-D3(BJ) against r²SCAN+rVV10": {"on_each_member's_sign": {"agree": 5, "disagree": 0}, "on_each_pair's_order": {"agree": 10, "disagree": 0}, "mean_difference": 0.202, "mean_absolute_difference_as_percent_of_the_mean_size": 5.0, "mean_absolute_difference_in_changes_between_members_as_percent_of_their_mean_size": 19.9}, "rev-vdW-DF2 against r²SCAN+rVV10": {"on_each_member's_sign": {"agree": 5, "disagree": 0}, "on_each_pair's_order": {"agree": 9, "disagree": 0, "too_close_to_tell": 1}, "mean_difference": -0.592, "mean_absolute_difference_as_percent_of_the_mean_size": 14.7, "mean_absolute_difference_in_changes_between_members_as_percent_of_their_mean_size": 32.6}, "ωB97M-V against r²SCAN+rVV10": {"on_each_member's_sign": {"agree": 4, "disagree": 0}, "on_each_pair's_order": {"agree": 6, "disagree": 0}, "mean_difference": 0.198, "mean_absolute_difference_as_percent_of_the_mean_size": 4.8, "mean_absolute_difference_in_changes_between_members_as_percent_of_their_mean_size": 51.2}, "RPBE against r²SCAN+rVV10": {"on_each_member's_sign": {"agree": 5, "disagree": 0}, "on_each_pair's_order": {"agree": 8, "disagree": 1, "too_close_to_tell": 1}, "mean_difference": -1.53, "mean_absolute_difference_as_percent_of_the_mean_size": 38.0, "mean_absolute_difference_in_changes_between_members_as_percent_of_their_mean_size": 69.4}}}]}